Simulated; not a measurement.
{"formula": "Pd7AuTe2", "space_group": "I4/mmm", "property": "relaxed structure and formation energy", "method": {"name": "r²SCAN", "program": "dft", "known_error": "On compounds other than oxides and halides in our tests, it missed measured formation enthalpies by 0.06 eV per atom and volumes by 1.6% on average. Its competing phases and elements may have used any of our builds. Put on one zero, their energies agreed within 0.13 meV per atom in nine of ten, but about one magnetic run in fifty ended in another state."}, "notes": ["A learned potential took the relaxation's first steps, and DFT finished it. No distortion of lower symmetry was looked for, except any that an order of spins or orbitals brings, so the crystal may be unstable against one.", "The values with spin–orbit coupling rest on a further run, with no atom moved. All the others leave it out.", "The hull is built from a list of measured and predicted phases of these elements, in the same method. Most of those were relaxed by a learned potential and then loosely by DFT, which in a few left the potential's cell as it was.", "In our tests the cohesive energies of 22 transition metals missed by 0.4 eV per atom on average, and a compound carries its elements' errors in proportion.", "The states at the Fermi level are averaged over about 0.1 eV.", "A label such as Pd1 counts that element's sites, in the structure's order.", "The formation energy is relative to fcc Pd (ferromagnetic in r²SCAN, unlike the real metal; the moments lower that metal by about 10 meV per Pd atom), fcc Au and trigonal Te.", "Our list of phases has no other structure of this formula, so none was compared."], "structure": {"cell": {"a": 4.016, "c": 22.372}, "sites": [["Pd", "2a", 0, 0, 0], ["Pd", "4d", 0, 0.5, 0.25], ["Pd", "8g", 0, 0.5, 0.0892], ["Au", "2b", 0, 0, 0.5], ["Te", "4e", 0, 0, 0.1665]], "relaxed_in": "r²SCAN", "before_relaxation": {"source": "a calculated one from the Alexandria database", "space_group": "I4/mmm", "cell": {"a": 4.034, "c": 22.74}, "sites": [["Pd", "2a", 0, 0, 0], ["Pd", "4d", 0, 0.5, 0.25], ["Pd", "8g", 0, 0.5, 0.0896], ["Au", "2b", 0, 0, 0.5], ["Te", "4e", 0, 0, 0.1667]]}}, "values": {"formation_energy_eV_per_atom": -0.199, "energy_above_hull_meV_per_atom": 44, "cohesive_energy_eV_per_atom": 3.87, "band_gap_eV": 0.0, "states_at_fermi_level_per_eV_per_atom": 0.62, "unenhanced_sommerfeld_coefficient_mJ_per_K2_per_mol_of_atoms": 1.46, "density_g_per_cm3": 11.02, "volume_Å3_per_atom": 18.04, "magnetic_order": "none", "formation_energy_with_spin_orbit_eV_per_atom": -0.191, "band_gap_with_spin_orbit_eV": 0.0, "states_at_fermi_level_with_spin_orbit_per_eV_per_atom": 0.63, "dimensions_of_bonding": 3, "is_polar": false, "nearest_neighbours_Å": {"Pd–Te": 2.65, "Pd–Au": 2.83, "Pd–Pd": 2.83}, "neighbours": {"Pd1": "8 Pd at 2.83 Å and 4 Au at 2.84 Å [cuboctahedron]", "Pd2": "4 Te at 2.74 Å and 4 Pd at 2.84 Å [PdTe₄ tetrahedron, angles 94 to 118°]", "Pd3": "2 Te at 2.65 Å, 6 Pd (2 at 2.83 and 4 at 2.84 Å) and 2 Au at 2.83 Å", "Au": "12 Pd (8 at 2.83 and 4 at 2.84 Å) [cuboctahedron]", "Te": "8 Pd (4 at 2.65 and 4 at 2.74 Å) [distorted TePd₈ cube]"}, "lowest_mixture_of_other_formulas": [{"formula": "Pd5Te", "space_group": "C2/m", "share_of_atoms": 0.514, "formation_energy_eV_per_atom": -0.208, "structure_is_by_analogy": true}, {"formula": "Pd3Te2", "space_group": "R32", "share_of_atoms": 0.286, "formation_energy_eV_per_atom": -0.398, "structure_is_from": "OQMD"}, {"formula": "PdAu", "space_group": "I4_1/amd", "share_of_atoms": 0.2, "formation_energy_eV_per_atom": -0.111, "structure_is_from": "our own calculations"}], "energy_above_that_mixture_meV_per_atom": 44}, "notes_on_the_results": {"notes": ["Through its 4 Te, Pd2 shares edges with 6 Pd, and corners with 16 Pd (Pd–Te–Pd 94 to 178°). Through its 2 Te, Pd3 shares an edge with 1 Pd, and corners with 12 Pd (Pd–Te–Pd 65 to 178°). That count leaves out Au.", "No lower state came from starting with parallel spins."]}, "run_times": {"relaxation_and_ground_state": ["The learned potential PET-MAD, first guess at the structure, which DFT may not use (10 atoms): 16 s on 4 vCPUs (AMD EPYC).", "r²SCAN single point, 5 runs (10 atoms): from 7 s (64 k-points, spin-polarised) to 17 s (576 k-points) on 4 vCPUs (Intel Xeon), summing to 56 s.", "r²SCAN relaxation (10 atoms, 243 k-points, 6 steps): 8 s on 16 vCPUs (AMD EPYC).", "r²SCAN single point with band energies (10 atoms, 256 k-points, bands at 119 k-points): 10 s on 16 vCPUs (AMD EPYC).", "r²SCAN single point with density of states (10 atoms, 147 k-points, 1,176-point k-mesh for the density of states): 61 s on 4 vCPUs (Intel Xeon).", "r²SCAN+SOC single point with density of states (10 atoms, 147 k-points, 1,176-point k-mesh for the density of states): 21 s on 16 vCPUs (AMD EPYC).", "Together these used 19 vCPU-minutes."]}}